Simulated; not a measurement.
{"series": "Ru(cyclo[C(CH2CH2)CHCHCHCH])(EtCp)* (EtCp is ethylcyclopentadienyl, C7H9), on the clean faces of conductors", "what_changes": "the face", "about": "These values are gathered from the members' own records, and the series may have further members that aren't given here. A pair of members is compared in the methods that have both. The methods disagree on it if two put it in opposite orders, each by more than any stated margin, and it's otherwise too close to tell if one is within that margin. Signs are counted likewise. A percentage is null where the mean size is within the margin. Agreement between methods doesn't show that they're right.", "quantities": [{"quantity": "the energy of Ru(solid) + 14 CH4(g) → Ru(cyclo[C(CH2CH2)CHCHCHCH])(EtCp)* + 19.5 H2(g), in eV", "methods_and_checks": ["Plane-wave PAW DFT. rev-vdW-DF2 made the structures and vibrations, from starts that learned potentials proposed, and r²SCAN+rVV10, optB88-vdW and RPBE are single points on those structures. optB88-vdW is close kin to rev-vdW-DF2, so their agreement shows little, and RPBE has no dispersion, so it binds large fragments too weakly. A star marks what is adsorbed. Each fragment is alone in its cell on a clean face, where a film that grows is crowded and rough. Energies are electronic, with no zero-point energy unless they say so. Against 9 binding energies of H, O and small molecules on Ru, Rh and Ir, derived from measurements, the mean absolute error was 0.33 eV (29% of the mean size) in rev-vdW-DF2, 0.49 (43%) in r²SCAN+rVV10, 0.33 (29%) in optB88-vdW and 0.29 (25%) in RPBE. In rev-vdW-DF2, all of them were too strong. RPBE's error is mostly that of NH₃ and two alkanes, which it binds too weakly or not at all. In rev-vdW-DF2, 7 differences between them of over 0.2 eV (0.61 on average) were 25% off, and 100% had the right sign. So rev-vdW-DF2 missed our pass mark (0.2 eV and 25%, with differences under 50% off and 85% right in sign). Trends between faces are barely tested. No measured case had a halogen, a precursor or a large ligand, or was on Mo or a compound. In all 26 whole reactions that were checked against tabulated enthalpies (of metal halides, carbonyls and RuO₄), all four methods put the way from the gaseous precursor to the film too far uphill, by a mean 1.6 to 1.9 eV a molecule (47% to 57% of the mean size). Their spread doesn't show this error, and how it's shared among the steps is unknown."], "members": [{"member": "Ru(10-11)", "note": "It has a ring that lies on the slab, and holds its Ru by only one carbon, so it's well on the way to splitting. In DFT 1 of its 4 starts didn't stay whole, and the lowest of those became Ru(cyclo[C(CH2CH)CHCHCHCH])(EtCp)* + H*, so this minimum may be a high and short-lived one, whose energy is no guide to how strongly the face binds it.", "rev-vdW-DF2": 10.58, "r²SCAN+rVV10": 11.83, "optB88-vdW": 10.76, "RPBE": 15.58}, {"member": "RuAl(110)", "note": "It has a ring that lies on the slab, and holds its Ru by only one carbon, so it's well on the way to splitting.", "rev-vdW-DF2": 12.03, "r²SCAN+rVV10": 13.43, "optB88-vdW": 12.18, "RPBE": 16.66}], "agreement": {"margin": 0.05, "all methods but RPBE": {"on_each_member's_sign": {"agree": 2, "disagree": 0}, "on_each_pair's_order": {"agree": 1, "disagree": 0}}, "all methods": {"on_each_member's_sign": {"agree": 2, "disagree": 0}, "on_each_pair's_order": {"agree": 1, "disagree": 0}}, "r²SCAN+rVV10 against rev-vdW-DF2": {"on_each_member's_sign": {"agree": 2, "disagree": 0}, "on_each_pair's_order": {"agree": 1, "disagree": 0}, "mean_difference": 1.33, "mean_absolute_difference_as_percent_of_the_mean_size": 11.7, "mean_absolute_difference_in_changes_between_members_as_percent_of_their_mean_size": 10.3}, "optB88-vdW against rev-vdW-DF2": {"on_each_member's_sign": {"agree": 2, "disagree": 0}, "on_each_pair's_order": {"agree": 1, "disagree": 0}, "mean_difference": 0.165, "mean_absolute_difference_as_percent_of_the_mean_size": 1.5, "mean_absolute_difference_in_changes_between_members_as_percent_of_their_mean_size": 2.1}, "RPBE against rev-vdW-DF2": {"on_each_member's_sign": {"agree": 2, "disagree": 0}, "on_each_pair's_order": {"agree": 1, "disagree": 0}, "mean_difference": 4.82, "mean_absolute_difference_as_percent_of_the_mean_size": 42.6, "mean_absolute_difference_in_changes_between_members_as_percent_of_their_mean_size": 25.5}}}]}